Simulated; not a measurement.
{"formula": "Co0.25Mn0.75Si", "space_group": "P2_13", "property": "random alloy", "of": {"alloy": "Co1-xMnxSi", "x": 0.75}, "method": {"name": "r²SCAN on a special quasirandom cell of 64 atoms, at 0 K and without the entropy of mixing", "program": "The DFT code, and icet 4.0 for the arrangement", "known_error": "We have no test on such alloys, and in our tests on eight alloys of two metals, the mixing energy missed the measured or fitted one by 17 meV per atom on average, and by 48 in Cu–Au."}, "notes": ["Those differ slightly, which adds to the error of any difference between the runs, and can by itself fail a check.", "The cell's spins were started in the ferromagnetic order that was found for MnSi. No other start was tried, so a lower state may exist, and a real alloy's spins may be disordered. The mixing energy is taken from each end member's own lowest state, which for CoSi has no moments.", "In our tests on metals, r²SCAN made strong magnets' moments 14% too large on average, and gave moments to many that have no magnetic order, which can also shift a mixing energy.", "The formation energy is relative to antiferromagnetic δ-Mn (lower in r²SCAN than its usual form), ferromagnetic fcc Co (lower in r²SCAN than its usual form) and diamond Si.", "r²SCAN puts the magnetic metals Cr, Fe and Co too low in energy beside many of their compounds, so one that has been made can seem unstable, most of all where that element is among its competing phases. In our tests, the formation energies of CoSb, Co₂P, Zr₂Co, HfCo₂, FeGe, FeSi and Cr₃Si lay about 0.1 to 0.2 eV per atom above measured ones, but those of Pt's alloys with Cr or Fe (CrPt₃, FePt, FePt₃ and Fe₃Pt) lay about as far below."], "values": {"mixing_energy_meV_per_atom": 23.9, "interaction_parameter_eV_per_shared_site": 0.255, "formation_energy_eV_per_atom": -0.344, "net_spin_moment_μB_per_atom": 0.77, "mean_sizes_of_spin_moments_in_atomic_spheres_μB": {"Mn": 2.04, "Co": 0.52, "Si": 0.09}, "density_g_per_cm3": 6.08, "volume_Å3_per_atom": 11.47, "volume_above_vegards_law_percent": -0.2}, "structure": {"cell": {"a": 4.51}, "sites": [[{"Co": 0.25, "Mn": 0.75}, "4a", 0.1104, 0.1104, 0.1104], ["Si", "4a", 0.405, 0.405, 0.405]], "relaxed_in": "r²SCAN", "starting_structure": "one between the relaxed CoSi and MnSi, both begun in the structure of CoSi, which is a measured one from the Crystallography Open Database"}, "ground_state": {"method": "r²SCAN", "program": "dft", "energy_above_hull_meV_per_atom": 37}, "notes_on_the_results": {"notes": ["Among measured and predicted phases the hull is of Mn5Si3 (P6_3/mcm), CoSi2 (Fm-3m) and MnSi (P2_13), and lies 13 meV per atom below the end members in this structure, from which the mixing energy is taken.", "The mixing energy takes the end members on the cell's own k-points, and would be 23.9 meV per atom with them on their usual meshes. In our tests on small cells of metals, the k-points left errors of up to 4 meV per atom in the mixing energy.", "The structure is the supercell's average, in CoSi's symmetry, and the atoms lie up to 0.09 Å from its sites. A learned potential took the relaxation's first steps, and DFT finished it.", "Another structure of this formula, one from OQMD in space group R3, lies 8 meV per atom above the crystal."]}, "run_times": {"this_property": ["The learned potential PET-OMat, first guess at the structure, which DFT may not use, 2 runs (8 atoms): 7 to 12 s each on 4 vCPUs.", "r²SCAN single point, 11 runs (8 atoms): from 6 s (5×5×5 k-mesh, spin-polarised) to 33 s (432 k-points, spin-polarised, light settings) on 4 vCPUs, summing to 2.9 min.", "r²SCAN single point, 17 runs: from 9 s (16 atoms, 6×6×6 k-mesh, spin-polarised, light settings) to 8.6 min (64 atoms, 150 k-points, spin-polarised) on 16 vCPUs, summing to 13 min.", "r²SCAN relaxation (8 atoms, 432 k-points, 8 steps): 22 s on 4 vCPUs (Intel Xeon).", "r²SCAN relaxation, 4 runs (spin-polarised): from 10 s (8 atoms, 432 k-points, 6 steps) to 8.7 min (64 atoms, 4×4×4 k-mesh, 6 steps) on 16 vCPUs (AMD EPYC), summing to 9.7 min.", "r²SCAN single point with band energies, 2 runs (8 atoms, 9×9×9 k-mesh): 11 s (bands at 9 k-points) and 15 s (bands at 162 k-points) on 4 vCPUs (Intel Xeon).", "r²SCAN single point with band energies, 2 runs (8 atoms): 12 s (1,024 k-points, bands at 121 k-points, spin-polarised) and 16 s (9×9×9 k-mesh, bands at 508 k-points) on 16 vCPUs.", "r²SCAN single point, 2 runs (16 atoms, 216 k-points, spin-polarised, light settings): 26 s to 2.5 min each on 16 vCPUs (AMD EPYC).", "The learned potential PET-OMat, relaxations of the shaken end members, with the choice of their supercell (64 atoms): 19 s on 4 vCPUs (Intel Xeon).", "icet and the learned potential PET-OMat, search for a special quasirandom structure, and its relaxation to start DFT from (64 atoms): 25 s on 4 vCPUs (AMD EPYC).", "Together these used 7.2 vCPU-hours.", "Its runs, timed or not, include those on its pure end members."]}}